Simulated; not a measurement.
{"material": "Fm-3m TiN(100) on Fm-3m Pt(100)", "family": "joints between two conductors", "design": {"substrate": "Pt", "film": "TiN", "fit": 1}, "method": "One abrupt interface between two stoichiometric slabs in vacuum, at 0 K, with the film strained to the substrate. Indices are on the axes of each space group's standard setting. Each crystal was relaxed beforehand in r²SCAN+rVV10 in VASP. The learned potential PET-MAD ranked its faces and endings, and with D3 chose the arrangement, and but for magnetic metals and some other magnets set the film's thinning and inner displacements and each slab's far face, which DFT holds as they are. r²SCAN+rVV10 in our DFT code (PAW, 480 eV, dipole correction) relaxed up to 6 Å on each side of the interface, and the same atoms of each slab alone, for up to three pairs of endings. The values are those of the pair with the highest work of separation less the cost of its two cuts, which is the potential's less what the bare slabs gain in DFT.", "check_against_measurements": {"summary": "The works were compared with published values for 30 pairs. The 6 pairs of solid elements, whose values rest on estimated surface energies, were 0.27 J/m² off (root mean square), but the 24 of a metal on a carbide, nitride or boride, mostly measured as liquid drops and then raised by 28% (the median by which the solid metals' calculated surface energies exceed their liquids' measured surface tensions), were 1.3 J/m² too high on average, and their differences hardly beat predicting none (1.15 against 1.26 J/m²). The work functions of 41 faces, nearly all of elements, were 0.31 eV off, and 0.11 eV too low on average. Works between other compounds, and the distance, are unchecked. About a fifth of the library was added after this comparison: most of its magnets, ordered alloys and semimetals, every crystal of over 24 atoms, and those with Pr, Nd or a noble gas.", "properties": {"work of separation": {"bar": "missed, with an error in a change of 1.18 J/m², against a bar of 0.45 and 1.44 for predicting no change", "least_change_taken_as_resolved": "1.45 J/m²"}, "contact potential": {"bar": "missed, with an error in a change of 0.41 eV, against a bar of 0.30 and 0.82 for predicting no change", "least_change_taken_as_resolved": "0.45 eV"}}}, "warnings": ["Nothing tests how far the two crystals would react in time, or whether this interface could be grown. Other faces, endings or oxygen contents can give very different values."], "substrate": {"formula": "Pt", "space_group": "Fm-3m", "lattice_lengths_A": [3.935, 3.935, 3.935], "face": "(100)", "cells_in_the_ending": 1, "outer_planes_before_relaxing": "Pt, Pt at 2.0 Å", "bare_work_function_eV": 5.83}, "film": {"formula": "TiN", "space_group": "Fm-3m", "lattice_lengths_A": [4.233, 4.233, 4.233], "face": "(100)", "cells_in_the_ending": 1, "outer_planes_before_relaxing": "TiN, TiN at 2.1 Å", "on_the_relaxed_bare_face": "each element's outermost atom lies at a depth of 0.0 Å for N and 0.2 Å for Ti", "note": "The lattice lengths are the unstrained crystal's, and the bare levels the strained film's.", "bare_work_function_eV": 2.77}, "fit": "8 cells of TiN(100) on 9 of Pt(100), with [010] along [011], in 69.7 Å² and 150 atoms; the film is strained by −1.4% and −1.4% in the plane and +0.7% along its normal", "values": {"work_of_separation_J_per_m2": 3.08, "shortest_distance_across_A": 2.35, "contact_potential_eV": -3.05}, "standard_errors": {}, "definitions": {"work_of_separation_J_per_m2": "The energy to part the interface into two relaxed slabs, with the film still strained.", "shortest_distance_across_A": "The shortest distance between an atom of the substrate and one of the film.", "contact_potential_eV": "The film's work function less the substrate's, on the bare faces that join."}, "search": ["the learned potential PET-MAD, with D3's dispersion, relaxed 32 placings, and has a work of separation of 2.88 J/m² for this one", "TiN ends, before relaxing and in one cell of its face, in TiN, TiN at 2.1 Å"], "other_endings": [], "bonding": "shortest distance across 2.35 Å (N–Pt, the film's atom first); contacts within 1.17 times their covalent radii and 0.7 Å of both atoms' shortest: N–Pt 1.4 per nm² at 2.35 Å, Ti–Pt 24.4 per nm² at 2.46–3.11 Å", "structure": {"cell_A": [[8.348, 0.0, 0.0], [0.0, 8.348, 0.0], [0.0, 0.0, 36.0]], "symbols": "Pt Pt Pt Pt Pt Pt Pt Pt Pt Pt Pt Pt Pt Pt Pt Pt Pt Pt Pt Pt Pt Pt Pt Pt Pt Pt Pt Pt Pt Pt Pt Pt Pt Pt Pt Pt Pt Pt Pt Pt Pt Pt Pt Pt Pt Pt Pt Pt Pt Pt Pt Pt Pt Pt Ti N Ti N Ti N Ti N Ti N Ti N Ti N Ti N Ti N Ti N Ti N Ti N Ti N Ti N Ti N Ti N Ti N Ti N Ti N Ti N Ti N Ti N Ti N Ti N Ti N Ti N Ti N Ti N Ti N Ti N Ti N Ti N Ti N Ti N Ti N Ti N Ti N Ti N Ti N Ti N Ti N Ti N Ti N Ti N Ti N Ti N Ti N Ti N", "substrate_atoms": 54, "positions_from_the_learned_potential_A": [[1.39, 1.39, 6.52], [8.35, 8.35, 8.44], [1.39, 1.39, 10.4], [8.34, 8.33, 12.36], [1.41, 1.38, 14.25], [0.04, 8.3, 16.3], [1.39, 4.18, 6.52], [8.35, 2.78, 8.44], [1.39, 4.17, 10.4], [8.34, 2.79, 12.36], [1.38, 4.18, 14.35], [0.09, 2.7, 16.25], [1.39, 6.96, 6.52], [8.35, 5.57, 8.44], [1.39, 6.96, 10.4], [8.34, 5.55, 12.36], [1.36, 6.91, 14.34], [8.33, 5.51, 16.62], [4.17, 1.39, 6.52], [2.78, 8.35, 8.44], [4.17, 1.39, 10.4], [2.78, 8.35, 12.33], [4.22, 1.43, 14.33], [2.8, 8.34, 16.23], [4.17, 4.18, 6.52], [2.78, 2.78, 8.44], [4.17, 4.17, 10.4], [2.81, 2.79, 12.36], [4.21, 4.16, 14.35], [2.84, 2.75, 16.3], [4.17, 6.96, 6.52], [2.78, 5.57, 8.44], [4.17, 6.96, 10.4], [2.77, 5.56, 12.36], [4.17, 6.97, 14.25], [2.76, 5.59, 16.29], [6.96, 1.39, 6.52], [5.57, 8.35, 8.44], [6.96, 1.39, 10.4], [5.58, 0.02, 12.36], [6.96, 1.41, 14.34], [5.55, 0.03, 16.29], [6.96, 4.18, 6.52], [5.57, 2.78, 8.44], [6.96, 4.17, 10.4], [5.58, 2.79, 12.36], [6.97, 4.17, 14.41], [5.62, 2.81, 16.61], [6.96, 6.96, 6.52], [5.57, 5.57, 8.44], [6.96, 6.96, 10.4], [5.58, 5.55, 12.36], [6.98, 6.93, 14.35], [5.5, 5.64, 16.26], [8.07, 1.01, 29.28], [8.07, 3.09, 29.48], [8.06, 3.09, 27.26], [8.07, 1.01, 27.28], [8.07, 1.01, 25.17], [8.07, 3.09, 25.14], [8.07, 3.09, 23.01], [8.06, 1.01, 23.05], [8.07, 1.01, 20.93], [8.06, 3.1, 20.87], [8.08, 3.08, 18.69], [8.06, 1.01, 18.87], [3.89, 1.01, 29.28], [3.89, 3.09, 29.48], [3.89, 3.09, 27.26], [3.89, 1.01, 27.28], [3.89, 1.01, 25.17], [3.89, 3.09, 25.14], [3.89, 3.09, 23.02], [3.89, 1.01, 23.05], [3.88, 0.99, 20.9], [3.89, 3.09, 20.87], [3.86, 3.08, 18.68], [3.87, 0.99, 18.89], [5.98, 7.27, 29.28], [5.98, 1.01, 29.48], [5.98, 1.01, 27.26], [5.98, 7.27, 27.28], [5.98, 7.27, 25.17], [5.98, 1.01, 25.14], [5.98, 1.0, 23.02], [5.98, 7.27, 23.05], [5.96, 7.27, 20.93], [5.97, 1.01, 20.87], [5.95, 0.98, 18.66], [5.98, 7.26, 18.88], [8.07, 5.18, 29.28], [8.07, 7.27, 29.48], [8.06, 7.27, 27.26], [8.07, 5.18, 27.28], [8.07, 5.18, 25.17], [8.07, 7.27, 25.14], [8.06, 7.27, 23.02], [8.07, 5.18, 23.04], [8.06, 5.18, 20.94], [8.07, 7.27, 20.87], [8.08, 7.3, 18.68], [8.07, 5.19, 18.77], [1.8, 7.27, 29.28], [1.8, 1.01, 29.48], [1.8, 1.01, 27.26], [1.8, 7.27, 27.28], [1.8, 7.27, 25.17], [1.81, 1.01, 25.14], [1.8, 1.01, 23.04], [1.8, 7.27, 23.05], [1.82, 7.28, 20.91], [1.8, 1.01, 20.9], [1.8, 1.01, 18.44], [1.82, 7.28, 18.89], [3.89, 5.18, 29.28], [3.89, 7.27, 29.48], [3.89, 7.27, 27.26], [3.89, 5.18, 27.28], [3.89, 5.18, 25.17], [3.89, 7.27, 25.14], [3.89, 7.27, 23.05], [3.89, 5.18, 23.05], [3.89, 5.19, 20.93], [3.89, 7.27, 20.91], [3.89, 7.26, 18.39], [3.9, 5.18, 18.88], [5.98, 3.09, 29.28], [5.98, 5.18, 29.48], [5.98, 5.18, 27.26], [5.98, 3.09, 27.28], [5.98, 3.1, 25.17], [5.98, 5.18, 25.14], [5.98, 5.18, 23.01], [5.98, 3.09, 23.04], [5.97, 3.09, 20.94], [5.98, 5.18, 20.87], [5.96, 5.19, 18.68], [5.97, 3.09, 18.76], [1.8, 3.09, 29.28], [1.8, 5.18, 29.48], [1.8, 5.18, 27.26], [1.8, 3.09, 27.28], [1.8, 3.1, 25.17], [1.81, 5.18, 25.14], [1.81, 5.18, 23.02], [1.8, 3.09, 23.05], [1.8, 3.09, 20.93], [1.8, 5.19, 20.87], [1.83, 5.2, 18.67], [1.8, 3.1, 18.87]], "relaxed_positions_A": [[1.39, 1.39, 6.52], [8.35, 8.35, 8.44], [1.39, 1.39, 10.4], [8.34, 8.34, 12.33], [1.39, 1.38, 14.24], [0.03, 8.32, 16.29], [1.39, 4.18, 6.52], [8.35, 2.78, 8.44], [1.39, 4.17, 10.4], [8.34, 2.78, 12.34], [1.36, 4.18, 14.33], [0.05, 2.7, 16.28], [1.39, 6.96, 6.52], [8.35, 5.57, 8.44], [1.39, 6.96, 10.4], [8.33, 5.55, 12.34], [1.34, 6.91, 14.29], [8.35, 5.55, 16.54], [4.17, 1.39, 6.52], [2.78, 8.35, 8.44], [4.17, 1.39, 10.4], [2.78, 8.34, 12.32], [4.2, 1.42, 14.26], [2.78, 8.34, 16.2], [4.17, 4.18, 6.52], [2.78, 2.78, 8.44], [4.17, 4.17, 10.4], [2.78, 2.79, 12.33], [4.18, 4.16, 14.31], [2.8, 2.74, 16.29], [4.17, 6.96, 6.52], [2.78, 5.57, 8.44], [4.17, 6.96, 10.4], [2.77, 5.56, 12.33], [4.17, 6.95, 14.23], [2.77, 5.59, 16.28], [6.96, 1.39, 6.52], [5.57, 8.35, 8.44], [6.96, 1.39, 10.4], [5.57, -0.01, 12.33], [6.95, 1.39, 14.31], [5.53, -0.0, 16.27], [6.96, 4.18, 6.52], [5.57, 2.78, 8.44], [6.96, 4.17, 10.4], [5.58, 2.79, 12.33], [6.96, 4.17, 14.38], [5.54, 2.74, 16.44], [6.96, 6.96, 6.52], [5.57, 5.57, 8.44], [6.96, 6.96, 10.4], [5.57, 5.55, 12.33], [6.97, 6.92, 14.32], [5.49, 5.61, 16.28], [8.07, 1.02, 29.38], [8.07, 3.11, 29.58], [8.06, 3.11, 27.36], [8.06, 1.02, 27.38], [8.07, 1.02, 25.27], [8.07, 3.11, 25.24], [8.07, 3.11, 23.09], [8.07, 1.02, 23.13], [8.08, 1.02, 20.96], [8.06, 3.11, 20.94], [8.07, 3.1, 18.69], [8.07, 1.04, 18.94], [3.89, 1.02, 29.38], [3.89, 3.11, 29.58], [3.89, 3.11, 27.36], [3.89, 1.02, 27.38], [3.89, 1.02, 25.27], [3.89, 3.11, 25.24], [3.89, 3.11, 23.1], [3.89, 1.02, 23.13], [3.88, 1.01, 20.93], [3.89, 3.11, 20.92], [3.89, 3.09, 18.61], [3.88, 1.01, 18.93], [5.98, 7.28, 29.38], [5.98, 1.02, 29.58], [5.98, 1.02, 27.36], [5.98, 7.28, 27.38], [5.98, 7.28, 25.27], [5.98, 1.02, 25.24], [5.98, 1.02, 23.1], [5.98, 7.28, 23.13], [5.96, 7.3, 20.95], [5.98, 1.02, 20.93], [5.96, 1.02, 18.58], [5.98, 7.28, 18.94], [8.07, 5.19, 29.38], [8.07, 7.28, 29.58], [8.06, 7.28, 27.36], [8.06, 5.19, 27.38], [8.07, 5.2, 25.27], [8.07, 7.28, 25.24], [8.07, 7.29, 23.09], [8.07, 5.2, 23.12], [8.08, 5.21, 20.98], [8.07, 7.29, 20.92], [8.08, 7.3, 18.65], [8.07, 5.2, 18.85], [1.8, 7.28, 29.38], [1.8, 1.02, 29.58], [1.8, 1.02, 27.36], [1.8, 7.28, 27.38], [1.8, 7.28, 25.27], [1.8, 1.02, 25.24], [1.8, 1.02, 23.12], [1.81, 7.29, 23.13], [1.82, 7.3, 20.94], [1.8, 1.03, 20.96], [1.79, 1.04, 18.39], [1.82, 7.3, 18.93], [3.89, 5.19, 29.38], [3.89, 7.28, 29.58], [3.89, 7.28, 27.36], [3.89, 5.19, 27.38], [3.89, 5.2, 25.27], [3.89, 7.28, 25.24], [3.89, 7.28, 23.12], [3.89, 5.2, 23.13], [3.89, 5.21, 20.95], [3.89, 7.28, 20.96], [3.9, 7.27, 18.37], [3.9, 5.2, 18.94], [5.98, 3.11, 29.38], [5.98, 5.2, 29.58], [5.98, 5.19, 27.36], [5.98, 3.11, 27.38], [5.98, 3.11, 25.27], [5.98, 5.2, 25.24], [5.98, 5.2, 23.09], [5.98, 3.11, 23.12], [5.96, 3.1, 20.97], [5.98, 5.2, 20.94], [5.97, 5.21, 18.67], [5.98, 3.12, 18.89], [1.8, 3.11, 29.38], [1.8, 5.2, 29.58], [1.8, 5.19, 27.36], [1.8, 3.11, 27.38], [1.8, 3.11, 25.27], [1.8, 5.2, 25.24], [1.81, 5.2, 23.1], [1.8, 3.11, 23.13], [1.82, 3.1, 20.95], [1.8, 5.2, 20.93], [1.82, 5.22, 18.62], [1.8, 3.11, 18.94]], "largest_force_eV_per_A": 0.026}, "run_times": ["structure search with the learned potential PET-MAD and D3 (150 atoms): 174 s on 16 vCPUs (AMD EPYC).", "r²SCAN+rVV10 relaxation of a slab in our DFT code, 3 runs (54 to 150 atoms): 56 to 298 s each on 16 vCPUs (AMD EPYC).", "r²SCAN+rVV10 single point of a slab in our DFT code, 3 runs (54 to 150 atoms): 44 to 571 s each on 16 vCPUs (AMD EPYC, Intel Xeon)."]}